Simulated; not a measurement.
{"formula": "SbSe2", "space_group": "C2/m", "property": "surface energy and band edges", "of": {"face": "(2 0 -1)", "termination": "Se, with Se at 0.77 Å and Sb at 0.95 Å beneath it as cut"}, "method": {"name": "r²SCAN+rVV10 on a slab, with HSE06 for the band edges that are marked so", "program": "dft", "known_error": "In our tests on ten faces, ionisation energies were on average 0.4 eV off in HSE06 and 0.8 in r²SCAN, and up to 1.1 and 1.7 too low (MgO), and seven faces' affinities 0.3 and 0.4 eV off on average, and up to 0.9 and 1.2; the surface energy is untested."}, "notes": ["Layers, chains or molecules can stay where the learned potential left them, with forces under the limit, so the outer atoms' moves are unsure.", "The cut breaks no bond between nearest neighbours.", "The slab is bare and stoichiometric. A learned potential (PET-OMat) chose its cut and starting positions, from which r²SCAN+rVV10 relaxed it, with its middle held. A reconstruction may have been missed.", "The values leave out spin–orbit coupling.", "The remaining notes are on the crystal's structure and ground state.", "Without spin–orbit coupling, a narrow gap in r²SCAN+rVV10 of a compound of Sb, Te, Hg or Tl can be too wide as well as too narrow."], "caution": "The crystal's structure or ground state is in some doubt; see the notes after the results.", "structure": {"cell": {"a": 11.287, "b": 4.031, "c": 7.951, "beta": 109.73}, "sites": [["Sb", "4i", 0.1056, 0, 0.3264], ["Se", "4i", 0.3463, 0, 0.3961], ["Se", "4i", 0.389, 0, 0.927]], "relaxed_in": "r²SCAN+rVV10", "starting_structure": "a calculated one from the Alexandria database", "slab": {"atoms": 24, "thickness_A": 21.0, "surface_cell": {"a": 4.03, "b": 8.3, "gamma": 75.9}}}, "values": {"surface_energy_J_per_m2": 0.18, "cleavage_energy_meV_per_A2": 22.2, "ionisation_energy_eV": 5.24, "electron_affinity_eV": 4.33, "ionisation_energy_hse06_eV": 5.42, "electron_affinity_hse06_eV": 4.21, "gap_at_face_eV": 0.91, "tensile_surface_stress_averaged_over_directions_N_per_m": 0.2, "outer_atoms_move_out_from_slab_middle_A": {"Se": 0.01}}, "ground_state": {"method": "r²SCAN+rVV10", "program": "dft", "energy_above_hull_meV_per_atom": 10, "magnetic_order": "none"}, "notes_on_the_results": {"notes": ["The remaining notes are on the crystal's structure and ground state.", "The crystal lies 10 meV per atom above another structure of this formula, one built by analogy with a form of BiSe₂, in space group C2/m too but with its atoms arranged differently."]}, "run_times": {"this_property": ["The learned potential PET-OMat, first guess at the structure, which DFT may not use (6 atoms): 12 s on 4 vCPUs (Intel Xeon).", "The learned potential PET-OMat, screening and relaxations of candidate slabs, 3 runs (at most 128 atoms): from 35 s (1 face) to 3.8 min (13 faces) on 16 vCPUs, summing to 5.7 min.", "r²SCAN+rVV10 relaxation in a fixed cell, 6 runs (cell with vacuum): from 16 s (18 atoms, 8 k-points, 7 steps) to 36 s (42 atoms, 6 k-points, 5 steps) on 16 vCPUs (AMD EPYC), summing to 2.7 min.", "r²SCAN+rVV10 single point, 8 runs (cell with vacuum): from 9 s (18 atoms, 15 k-points) to 30 s (42 atoms, 12 k-points) on 16 vCPUs (AMD EPYC), summing to 2.2 min.", "r²SCAN+rVV10 single point, 4 runs: from 8 s (6 atoms, 75 k-points) to 14 s (18 atoms, 6 k-points, cell with vacuum) on 4 vCPUs (AMD EPYC), summing to 39 s.", "r²SCAN+rVV10 single point with band energies, 3 runs (cell with vacuum): from 34 s (24 atoms, 15 k-points, bands at 35 k-points) to 71 s (42 atoms, 12 k-points, bands at 29 k-points) on 16 vCPUs (AMD EPYC), summing to 2.7 min.", "r²SCAN+rVV10 single point with band energies, 2 runs (6 atoms, bands at 1 k-point): 7 s (50 k-points) and 10 s (108 k-points) on 4 vCPUs (AMD EPYC).", "HSE06 single point with band energies (6 atoms, 108 k-points, bands at 7 k-points): 26 s on 16 vCPUs (AMD EPYC).", "HSE06 single point, 3 runs (6 k-points, cell with vacuum): from 4.3 min (18 atoms) to 28 min (30 atoms) on 16 vCPUs (AMD EPYC), summing to 53 min.", "Together these used 18 vCPU-hours.", "These runs were for 3 cuts of its faces together."]}}